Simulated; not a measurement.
{"material": "amorphous SiO₂/largely crystalline HfO₂ with an oxide layer of 50% Al and 50% Na", "family": "dipole layers between amorphous silica and largely crystalline hafnia", "design": {"dopant": "Na", "codopant": "Al", "share": 50}, "added_cations_1e14_per_cm2": {"Al": 3.63, "Na": 3.63}, "method": "Learned potentials made this structure. NEP89 quenched the two films, and PET-MAD relaxed them, and then, with every mass set to 25 u, melted the middle of the stack at 5000 K, held it at 3200 K for 4.5 ps, cooled it to 1400 K in 9 ps and then to 100 K, and relaxed it. r²SCAN at 500 eV (PAW, Γ point, dipole correction) then relaxed it for up to 12 steps, towards 0.12 eV/Å. Atoms tagged 0 stayed where the potentials put them, and those tagged 2 moved as one body. The undoped stacks' and crystalline oxides' values were calculated beforehand in the DFT code, with the same PAW files. A threshold shift is the vacuum step of a blank, which is the same stack with a layer of HfO₂, less this stack's.", "check_against_measurements": "This method missed its check: for six elements, differences between mean shifts were 0.32 V off, where 0.25 was allowed and predicting no change gives 0.44. That supports a large change's direction, and not its size. The other quantities are unchecked. Measured with Al alone, in other stacks: +40 mV for each 10¹⁴/cm² (Suarez-Segovia et al., IEEE Electron Device Letters), and +0.12 V for 0.56 nm of its oxide (Zheng et al., IEEE Transactions on Electron Devices, 2022). No measured shift was compared for Na.", "limits": "There is no silicon channel, gate metal or fixed charge, and the layer was put at the interface by hand. The potentials have no explicit long-range electrostatics. PET-MAD's energies favour large dipoles more than r²SCAN's do, so it probably exaggerates differences between layers. The slab's free faces can set its gap. The melt's height is fixed by an assumed volume for each oxide, which the added thickness mostly repeats.", "note": "This is one small glass. Its step scatters from glass to glass by 0.6 to 1.2 V, depending on the layer, so only the mean of many is a prediction. A state's shares are as the DFT code divides it among the atoms, and another division would give other shares.", "zero_of_the_shifts": "The blank only adds HfO₂ to HfO₂, which should shift nothing, yet its vacuum step lies 0.26 ± 0.05 V from that of the stack with no layer, for an unknown cause. So the zero of these shifts is unsure by about that much, and those from the blank were mostly more negative than the measured ones.", "threshold_shift_of_all_cells_V": {"mean": -0.811, "standard_error": 0.077, "cells": 125, "mean_from_the_stack_with_no_layer": -0.545}, "r2SCAN": {"vacuum_step_hafnia_less_silica_eV": -1.319, "slab_gap_eV": 3.732, "highest_filled_state_shares": {"Si": 0.01, "O": 0.95, "Hf": 0.03, "Al": 0.01, "Na": 0.0}, "lowest_empty_state_shares": {"Si": 0.0, "O": 0.4, "Hf": 0.59, "Al": 0.0, "Na": 0.0}, "threshold_shift_V": -0.286, "largest_force_left_eV_per_angstrom": 0.111, "dopants": {"Al": {"effective_coordination_number": 3.93, "oxygen_bond_angstrom": 1.776, "share_of_its_oxygens_on_Si": 0.5, "share_of_its_oxygens_on_Hf": 0.33}, "Na": {"effective_coordination_number": 4.53, "oxygen_bond_angstrom": 2.429, "share_of_its_oxygens_on_Si": 0.67, "share_of_its_oxygens_on_Hf": 0.5}}, "Si_O_Si_bridges": 41, "oxygens_on_one_Si": 14, "O_O_bonds": 0}, "structure_from_the_learned_potentials": {"cell_angstrom": [10.5, 10.5, 28.0], "elements": "Si Si O O Si O O Si O Si Si Si O O O O Si Si O O O O Si O O O O O Si O Si O O O O O Si O Si O Si O O O O O O O O O Si O Si Si Si Si O Si O O O O O Si Si O O O O O O Si O Hf O Hf O O O O O O O O O Hf O Hf Hf O O O O O O Hf Hf O Hf Hf O O O O O O Hf Hf O Hf Hf Hf O O Hf O Hf O O Hf O Hf O O Hf Hf O Hf O O O O O O Hf O O O O Hf O Hf O O O O Al O Na O O O O Al O Na Al Na Al Na", "tags": "0110000100011010001011010101101001010110101110000001011100011110110101012221211111212112122112121111211222211121222122222222121122211122112211111111111111111111", "positions_angstrom": [[4.136, 7.156, 6.246], [7.557, 0.657, 15.701], [7.014, 2.13, 10.386], [8.192, 3.64, 8.564], [0.783, 10.255, 5.898], [3.46, 0.611, 8.93], [5.888, 6.121, 8.464], [2.748, 6.764, 10.788], [10.328, 5.417, 7.842], [1.398, 2.364, 6.391], [1.23, 7.497, 5.817], [9.054, 6.74, 13.491], [9.544, 9.7, 10.974], [1.045, 3.868, 5.967], [2.382, 2.945, 9.703], [9.166, 0.664, 8.763], [3.33, 0.616, 7.322], [4.938, 7.411, 8.861], [6.822, 3.26, 12.746], [4.761, 0.127, 6.783], [5.353, 2.456, 16.718], [9.061, 0.816, 15.019], [5.347, 4.935, 7.442], [3.778, 1.371, 14.737], [4.253, 4.158, 8.351], [10.494, 6.791, 14.186], [7.31, 9.97, 6.999], [1.419, 6.774, 9.808], [8.814, 8.185, 10.715], [4.71, 5.647, 6.126], [8.374, 2.997, 10.068], [0.608, 2.029, 7.772], [0.932, 1.259, 5.262], [1.04, 0.544, 10.002], [3.703, 7.352, 7.804], [3.181, 5.194, 10.7], [5.804, 9.42, 7.067], [4.79, 3.275, 10.871], [10.002, 2.162, 14.885], [8.168, 1.87, 6.617], [9.92, 0.53, 10.161], [9.794, 10.191, 6.494], [4.231, 4.046, 15.004], [5.349, 1.074, 12.184], [2.605, 7.388, 12.247], [0.265, 6.257, 5.373], [1.03, 7.616, 7.446], [5.348, 8.243, 5.999], [2.071, 10.156, 6.916], [5.714, 8.797, 8.571], [7.937, 3.423, 6.99], [9.568, 2.031, 10.671], [8.584, 0.428, 7.241], [1.861, 1.567, 9.096], [3.692, 3.916, 9.887], [8.351, 3.856, 12.734], [6.418, 3.913, 6.814], [10.377, 4.962, 6.28], [2.784, 7.264, 5.389], [4.177, 7.494, 10.273], [8.057, 7.687, 14.348], [8.584, 4.202, 11.15], [9.425, 2.902, 13.508], [0.256, 6.779, 8.611], [4.063, 2.646, 15.776], [7.256, 8.368, 10.796], [2.973, 2.084, 6.693], [9.484, 7.526, 9.331], [0.846, 8.879, 5.046], [0.602, 1.897, 18.007], [8.918, 4.305, 6.036], [5.958, 2.441, 11.616], [3.454, 0.363, 22.889], [10.074, 7.361, 21.426], [5.94, 2.112, 21.126], [5.803, 5.685, 18.289], [5.938, 5.61, 21.133], [1.964, 10.438, 19.062], [4.454, 0.878, 19.047], [2.105, 3.874, 19.029], [9.182, 6.35, 16.675], [1.004, 1.593, 14.958], [0.689, 9.109, 21.134], [8.343, 5.263, 13.535], [0.687, 5.612, 21.139], [7.667, 7.736, 16.382], [8.779, 8.973, 17.809], [2.161, 2.112, 22.518], [2.56, 1.856, 18.938], [8.703, 3.86, 22.894], [8.664, 2.116, 20.93], [5.686, 9.103, 18.206], [9.861, 0.215, 19.368], [3.416, 2.118, 20.934], [7.398, 6.943, 18.739], [10.074, 3.861, 21.423], [9.108, 5.732, 18.641], [4.573, 7.002, 19.33], [0.82, 6.788, 15.938], [6.04, 2.298, 18.515], [5.939, 9.11, 21.13], [7.248, 0.794, 19.262], [4.948, 3.858, 19.296], [3.415, 9.109, 20.937], [3.452, 3.861, 22.892], [8.661, 5.61, 20.938], [2.16, 5.61, 22.522], [0.383, 9.054, 18.5], [1.718, 4.86, 15.63], [7.387, 9.306, 19.124], [2.16, 9.11, 22.521], [9.17, 1.936, 18.62], [8.703, 0.364, 22.884], [8.701, 7.361, 22.896], [7.409, 9.109, 22.518], [7.31, 4.162, 18.288], [10.077, 0.361, 21.417], [6.262, 3.86, 22.944], [3.411, 5.61, 20.936], [7.411, 2.112, 22.514], [3.451, 7.36, 22.891], [4.827, 0.362, 21.42], [6.264, 0.363, 22.944], [1.011, 3.859, 22.95], [2.687, 5.911, 18.963], [7.409, 5.61, 22.521], [0.8, 5.693, 17.836], [1.03, 3.738, 17.153], [1.014, 0.362, 22.944], [1.011, 7.363, 22.954], [6.261, 7.362, 22.946], [7.788, 1.642, 17.048], [0.564, 8.631, 16.591], [4.596, 9.237, 13.626], [4.823, 3.861, 21.418], [8.663, 9.107, 20.936], [9.799, 3.844, 19.186], [10.092, 7.362, 19.388], [0.689, 2.113, 21.13], [4.824, 7.359, 21.42], [2.191, 7.869, 18.608], [3.671, 9.367, 18.347], [6.243, 6.322, 16.441], [3.804, 5.551, 17.353], [2.833, 2.57, 16.897], [9.8, 3.259, 16.101], [3.037, 8.331, 13.717], [9.313, 7.283, 11.991], [5.809, 10.064, 10.486], [7.192, 9.627, 15.96], [3.092, 10.108, 16.667], [2.875, 7.067, 15.062], [1.907, 9.592, 14.11], [3.4, 5.455, 15.6], [6.455, 1.136, 14.648], [10.2, 9.504, 13.956], [2.292, 0.349, 15.232], [7.451, 4.168, 15.821], [5.08, 0.42, 13.823], [6.239, 7.922, 12.786]]}, "structure_after_r2SCAN": {"cell_angstrom": [10.5, 10.5, 28.0], "elements": "Si Si O O Si O O Si O Si Si Si O O O O Si Si O O O O Si O O O O O Si O Si O O O O O Si O Si O Si O O O O O O O O O Si O Si Si Si Si O Si O O O O O Si Si O O O O O O Si O Hf O Hf O O O O O O O O O Hf O Hf Hf O O O O O O Hf Hf O Hf Hf O O O O O O Hf Hf O Hf Hf Hf O O Hf O Hf O O Hf O Hf O O Hf Hf O Hf O O O O O O Hf O O O O Hf O Hf O O O O Al O Na O O O O Al O Na Al Na Al Na", "tags": "0110000100011010001011010101101001010110101110000001011100011110110101012221211111212112122112121111211222211121222122222222121122211122112211111111111111111111", "positions_angstrom": [[4.136, 7.156, 6.246], [7.208, 0.662, 15.464], [6.943, 2.097, 10.326], [8.192, 3.64, 8.564], [0.783, 10.255, 5.898], [3.46, 0.611, 8.93], [5.888, 6.121, 8.464], [2.715, 6.759, 10.75], [10.328, 5.417, 7.842], [1.398, 2.364, 6.391], [1.23, 7.497, 5.817], [8.783, 6.748, 13.331], [9.504, 9.655, 10.958], [1.045, 3.868, 5.967], [2.336, 2.949, 9.673], [9.166, 0.664, 8.763], [3.33, 0.616, 7.322], [4.938, 7.411, 8.861], [6.663, 3.257, 12.667], [4.761, 0.127, 6.783], [4.972, 2.516, 16.478], [8.727, 0.787, 14.816], [5.347, 4.935, 7.442], [3.447, 1.388, 14.496], [4.253, 4.158, 8.351], [10.21, 6.94, 14.026], [7.31, 9.97, 6.999], [1.387, 6.78, 9.792], [8.716, 8.184, 10.597], [4.71, 5.647, 6.126], [8.321, 2.955, 10.044], [0.608, 2.029, 7.772], [0.932, 1.259, 5.262], [1.01, 0.548, 10.011], [3.703, 7.352, 7.804], [3.133, 5.2, 10.646], [5.804, 9.42, 7.067], [4.739, 3.303, 10.818], [9.681, 2.121, 14.729], [8.168, 1.87, 6.617], [9.889, 0.506, 10.175], [9.794, 10.191, 6.494], [3.829, 4.067, 14.727], [5.174, 1.047, 12.022], [2.514, 7.354, 12.195], [0.265, 6.257, 5.373], [1.03, 7.616, 7.446], [5.348, 8.243, 5.999], [2.071, 10.156, 6.916], [5.714, 8.797, 8.571], [7.937, 3.423, 6.99], [9.492, 1.993, 10.694], [8.584, 0.428, 7.241], [1.827, 1.561, 9.092], [3.638, 3.919, 9.849], [8.178, 3.866, 12.639], [6.418, 3.913, 6.814], [10.377, 4.962, 6.28], [2.784, 7.264, 5.389], [4.163, 7.491, 10.27], [7.704, 7.692, 14.077], [8.454, 4.2, 11.077], [9.24, 2.878, 13.345], [0.256, 6.779, 8.611], [3.693, 2.676, 15.521], [7.169, 8.45, 10.648], [2.973, 2.084, 6.693], [9.458, 7.559, 9.241], [0.846, 8.879, 5.046], [0.232, 1.914, 17.764], [8.918, 4.305, 6.036], [5.855, 2.405, 11.53], [3.031, 0.39, 22.593], [9.65, 7.388, 21.13], [5.517, 2.138, 20.83], [5.397, 5.7, 17.995], [5.514, 5.637, 20.837], [1.568, 10.432, 18.784], [4.06, 0.873, 18.79], [1.709, 3.881, 18.75], [8.806, 6.416, 16.41], [0.681, 1.581, 14.807], [0.265, 9.136, 20.837], [8.156, 5.243, 13.471], [0.263, 5.638, 20.843], [7.253, 7.751, 16.105], [8.351, 9.002, 17.522], [1.738, 2.139, 22.222], [2.158, 1.849, 18.656], [8.279, 3.887, 22.598], [8.24, 2.143, 20.634], [5.299, 9.112, 17.9], [9.439, 0.247, 19.081], [2.993, 2.145, 20.638], [6.975, 6.962, 18.441], [9.65, 3.888, 21.126], [8.684, 5.754, 18.352], [4.14, 7.044, 19.027], [0.494, 6.882, 15.784], [5.641, 2.307, 18.275], [5.515, 9.137, 20.834], [6.833, 0.808, 19.019], [4.548, 3.878, 19.022], [2.991, 9.136, 20.641], [3.028, 3.887, 22.596], [8.237, 5.637, 20.641], [1.736, 5.636, 22.226], [-0.042, 9.104, 18.22], [1.314, 4.903, 15.369], [6.974, 9.334, 18.847], [1.736, 9.136, 22.225], [8.79, 1.981, 18.337], [8.279, 0.39, 22.588], [8.278, 7.388, 22.6], [6.985, 9.136, 22.222], [6.911, 4.203, 17.999], [9.653, 0.388, 21.121], [5.838, 3.886, 22.647], [2.988, 5.637, 20.64], [6.987, 2.139, 22.218], [3.028, 7.387, 22.594], [4.403, 0.388, 21.123], [5.84, 0.39, 22.647], [0.588, 3.886, 22.653], [2.27, 5.913, 18.686], [6.985, 5.636, 22.224], [0.394, 5.701, 17.586], [0.66, 3.76, 16.892], [0.59, 0.389, 22.648], [0.588, 7.39, 22.657], [5.837, 7.388, 22.65], [7.399, 1.63, 16.812], [0.149, 8.755, 16.303], [4.35, 9.255, 13.501], [4.4, 3.887, 21.122], [8.239, 9.134, 20.639], [9.403, 3.878, 18.918], [9.67, 7.395, 19.095], [0.265, 2.14, 20.834], [4.4, 7.386, 21.124], [1.756, 7.865, 18.258], [3.287, 9.339, 18.095], [5.835, 6.314, 16.145], [3.395, 5.519, 17.096], [2.458, 2.585, 16.63], [9.396, 3.211, 15.936], [2.797, 8.378, 13.611], [9.086, 7.145, 11.799], [5.659, 10.106, 10.384], [6.792, 9.635, 15.644], [2.759, 10.117, 16.422], [2.547, 7.137, 14.945], [1.627, 9.63, 13.853], [3.004, 5.469, 15.343], [6.126, 1.236, 14.45], [9.913, 9.497, 13.778], [1.977, 0.36, 15.002], [6.997, 4.134, 15.539], [4.79, 0.438, 13.653], [5.935, 7.923, 12.51]]}, "run_times": ["melt and quench of 2 cells with the learned potential PET-MAD, 64 runs (160 atoms): 2,497 to 6,176 s each on 4 vCPUs (AMD EPYC, Intel Xeon).", "r²SCAN relaxation, 125 runs (160 atoms): 102 to 936 s each on 16 vCPUs (AMD EPYC, Intel Xeon).", "HSE06 single point, 4 runs (160 atoms): 386 to 855 s each on 16 vCPUs (AMD EPYC, Intel Xeon)."]}